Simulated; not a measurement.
{"formula": "La2Pd4GaAs3", "space_group": "P-4m2", "property": "relaxed structure and formation energy", "method": {"name": "r²SCAN", "program": "dft", "known_error": "On compounds other than oxides and halides in our tests, it missed measured formation enthalpies by 0.06 eV per atom and volumes by 1.6% on average. Its competing phases and elements may have used any of our builds. Put on one zero, their energies agreed within 0.13 meV per atom in nine of ten, but about one magnetic run in fifty ended in another state."}, "notes": ["A learned potential took the relaxation's first steps, and DFT finished it. No distortion of lower symmetry was looked for, except any that an order of spins or orbitals brings, so the crystal may be unstable against one.", "The hull is built from a list of measured and predicted phases of these elements, in the same method. Most of those were relaxed by a learned potential and then loosely by DFT, which in a few left the potential's cell as it was.", "In our tests the cohesive energies of 22 transition metals missed by 0.4 eV per atom on average, and a compound carries its elements' errors in proportion.", "The states at the Fermi level are averaged over about 0.1 eV.", "A label such as Pd1 counts that element's sites, in the structure's order.", "Our list of phases has no other structure of this formula, so none was compared."], "values": {"formation_energy_eV_per_atom": -1.008, "energy_above_hull_meV_per_atom": 59, "cohesive_energy_eV_per_atom": 4.58, "band_gap_eV": 0.0, "states_at_fermi_level_per_eV_per_atom": 0.42, "unenhanced_sommerfeld_coefficient_mJ_per_K2_per_mol_of_atoms": 0.98, "density_g_per_cm3": 8.49, "volume_Å3_per_atom": 19.51, "magnetic_order": "none", "dimensions_of_bonding": 3, "is_polar": false, "nearest_neighbours_Å": {"Pd–As": 2.47, "Pd–Ga": 2.53, "La–As": 3.28}, "neighbours": {"La": "6 As (4 at 3.28 and 2 at 3.41 Å), 8 Pd (4 at 3.33 and 4 at 3.36 Å) and 2 Ga at 3.41 Å [LaAs₆ trigonal prism; 1 more As at 3.90 Å]", "Pd1 and Pd2": "4 As at 2.58 Å, 4 Pd at 3.08 Å and 4 La at 3.33 Å [PdAs₄ tetrahedron, angles 107 to 115°]", "Pd3": "3 As (1 at 2.47 and 2 at 2.53 Å), 2 Ga at 2.53 Å and 4 La at 3.36 Å", "Ga": "4 Pd at 2.53 Å, 4 As at 3.08 Å and 4 La at 3.41 Å", "As1": "4 Pd at 2.53 Å, 4 Ga at 3.08 Å and 4 La at 3.41 Å", "As2": "5 Pd (1 at 2.47 and 4 at 2.58 Å) and 4 La at 3.28 Å"}, "lowest_mixture_of_other_formulas": [{"formula": "LaPd2As2", "space_group": "P4/nmm", "share_of_atoms": 0.5, "formation_energy_eV_per_atom": -1.013, "structure_is_by_analogy": true}, {"formula": "Pd2Ga", "space_group": "Pnma", "share_of_atoms": 0.3, "formation_energy_eV_per_atom": -0.645, "structure_is_from": "the Materials Project"}, {"formula": "LaAs", "space_group": "Fm-3m", "share_of_atoms": 0.2, "formation_energy_eV_per_atom": -1.838, "structure_is_from": "the Materials Project"}], "energy_above_that_mixture_meV_per_atom": 59}, "structure": {"cell": {"a": 4.355, "c": 10.289}, "sites": [["La", "2g", 0, 0.5, 0.2447], ["Pd", "1a", 0, 0, 0], ["Pd", "1b", 0.5, 0.5, 0], ["Pd", "2g", 0, 0.5, 0.6254], ["Ga", "1c", 0.5, 0.5, 0.5], ["As", "1d", 0, 0, 0.5], ["As", "2g", 0, 0.5, 0.8658]], "relaxed_in": "r²SCAN", "before_relaxation": {"source": "a calculated one from the Alexandria database", "space_group": "P-4m2", "cell": {"a": 4.335, "c": 10.541}, "sites": [["La", "2g", 0, 0.5, 0.2435], ["Pd", "1a", 0, 0, 0], ["Pd", "1b", 0.5, 0.5, 0], ["Pd", "2g", 0, 0.5, 0.6295], ["Ga", "1c", 0.5, 0.5, 0.5], ["As", "1d", 0, 0, 0.5], ["As", "2g", 0, 0.5, 0.8646]]}}, "notes_on_the_results": {"notes": ["Through its 6 As, La shares faces with 2 La, edges with 2 La, 9 Pd and 2 Ga, and corners with 8 La (La–As–La 126 to 139°), 10 Pd and 4 Ga. Through their 4 As, Pd1 and Pd2 each share edges with 4 La and 4 Pd, and corners with 8 La and 8 Pd (Pd–As–Pd 115 to 122°). Through its 3 As, Pd3 shares edges with 5 La and 2 Ga, and corners with 2 La, 10 Pd (Pd–As–Pd 105 to 122°) and 4 Ga. Through its 4 As, Ga shares edges with 4 La, 4 Pd and 4 Ga, and corners with 8 La, 8 Pd and 4 Ga (Ga–As–Ga 180°).", "The formation energy is relative to double hcp La, fcc Pd (ferromagnetic in r²SCAN, unlike the real metal; the moments lower that metal by about 10 meV per Pd atom), α-Ga and black As (not its usual form).", "No lower state came from starting with parallel spins."]}, "run_times": {"relaxation_and_ground_state": ["The learned potential PET-MAD, first guess at the structure, which DFT may not use (10 atoms): 14 s on 4 vCPUs (AMD EPYC).", "r²SCAN single point, 5 runs (10 atoms): from 13 s (192 k-points, light settings) to 30 s (192 k-points, spin-polarised, light settings) on 4 vCPUs (AMD EPYC), summing to 1.9 min.", "r²SCAN relaxation (10 atoms, 196 k-points, 5 steps): 33 s on 4 vCPUs (AMD EPYC).", "r²SCAN single point with band energies (10 atoms, 256 k-points, bands at 115 k-points): 12 s on 16 vCPUs (AMD EPYC).", "Together these used 14 vCPU-minutes."]}}